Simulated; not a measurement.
{"formula": "CaYRh6B4", "space_group": "Pmmm", "property": "Bader charges", "method": {"name": "r²SCAN, with Bader's analysis of the density", "program": "our DFT code", "known_error": "In our tests on over 100 crystals, our DFT code's and VASP's mean charges of an element differed by 0.01 e in the median, and by about 0.3 e at most, in perchlorates, where our DFT code's match a calculation with all the electrons."}, "notes": ["A Bader charge is not an oxidation state: in a salt it's usually smaller, and in an alloy it also counts how the atoms share the space.", "Our own script averages the atoms' charges, and gives any maximum of the density on a bond between two like atoms of a non-metal or metalloid to those atoms.", "Electrons between the atoms, as in an electride, count as an atom's unless the density has a maximum there."], "caution": "The crystal's structure or ground state is in some doubt; see the notes after the results.", "structure": {"cell": {"a": 2.941, "b": 5.541, "c": 9.598}, "sites": [["Ca", "1a", 0, 0, 0], ["Y", "1g", 0, 0.5, 0.5], ["Rh", "1d", 0.5, 0, 0.5], ["Rh", "1f", 0.5, 0.5, 0], ["Rh", "4v", 0.5, 0.2522, 0.2529], ["B", "2q", 0, 0, 0.3322], ["B", "2r", 0, 0.5, 0.1655]], "relaxed_in": "r²SCAN", "starting_structure": "a calculated one, made by putting other elements into a structure from the Materials Project or the Crystallography Open Database and relaxing it with the learned potential PET-OMat"}, "values": {"mean_charges_e": {"Ca": 1.37, "Y": 1.64, "Rh": -0.46, "B": -0.06}, "mean_basin_volumes_Å3": {"Ca": 12.5, "Y": 14.2, "Rh": 16.5, "B": 7.7}}, "ground_state": {"method": "r²SCAN", "program": "our DFT code", "energy_above_hull_meV_per_atom": 16, "magnetic_order": "ferromagnetic", "kind_of_order_is_decided_in_this_method": false}, "notes_on_the_results": {"notes": ["The remaining notes are on the crystal's structure and ground state.", "The magnetic order is undecided, since no order with opposed spins was tried. DFT often gives a metal weak moments that the real one lacks, so this one's may not be real."]}, "run_times": {"this_property": ["Our DFT code, r²SCAN single point with Bader charges (12 atoms, 560 k-points, spin-polarised): 38 s on 16 vCPUs (AMD EPYC)."]}}